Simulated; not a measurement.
{"series": "Ni(EtCp)2* → Ni(EtCp)* + (EtCp)* (EtCp is ethylcyclopentadienyl, C7H9) on NiAl(110)", "what_changes": "the layer that covers the face", "about": "These values are gathered from the members' own records, and the series may have further members that aren't given here. A pair of members is compared in the methods that have both. The methods disagree on it if two put it in opposite orders, each by more than any stated margin, and it's otherwise too close to tell if one is within that margin. Signs are counted likewise. A percentage is null where the mean size is within the margin. Agreement between methods doesn't show that they're right.", "quantities": [{"quantity": "the top above the free molecule, in eV", "methods_and_checks": ["Plane-wave PAW DFT. rev-vdW-DF2 made the structures and vibrations, from starts that learned potentials proposed, and r²SCAN+rVV10, optB88-vdW and RPBE are single points on those structures. optB88-vdW is close kin to rev-vdW-DF2, so their agreement shows little. RPBE has no dispersion, so it binds large fragments too weakly, to the slab and to each other. A star marks what is adsorbed. Energies are electronic, with no zero-point energy unless they say so. PET-MAD ran with D3 dispersion. A covered cell keeps its whole layer, and no barrier to getting through that is counted. Against 15 barriers of small molecules on Ru, Rh, Ir and NiAl, derived from measurements (three are those of functionals that match molecular beams, one of them RPBE), the mean absolute error was 0.41 eV (46% of the mean size) in rev-vdW-DF2, 0.50 (55%) in r²SCAN+rVV10, 0.35 (39%) in optB88-vdW and 0.16 (18%) in RPBE. On average rev-vdW-DF2 put the 7 from the gas 0.56 eV (77%) too low, the 5 splittings on the surface 0.29 eV (31%) too low and the 3 recombinations 0.28 eV (22%) too high. In rev-vdW-DF2, 29 differences between them of over 0.2 eV (0.87 on average) were 58% off, and 86% had the right sign. So rev-vdW-DF2 missed our pass mark (0.2 eV and 25%, with differences under 50% off and 85% right in sign). RPBE met it. Trends between faces are barely tested. No measured case had a halogen, a precursor or a large ligand, or was on Mo or a silicide. That check is of clean faces. Among spectators only two values were checked, water's binding among O on Ru and CO's barrier to burning among O on Rh (with 0.44 of a layer, against the measured 0.5), and the mean absolute error was 0.18 eV (20% of the mean size) in rev-vdW-DF2, 0.33 (37%) in r²SCAN+rVV10, 0.18 (21%) in optB88-vdW and 0.27 (30%) in RPBE. These are too few for a pass."], "members": [{"member": "none", "note": "The saddle's mode hardly changes the reacting Ni–C distance, so it's mainly another motion, such as a turn, a slide or an approach to the slab.", "rev-vdW-DF2": -0.28, "r²SCAN+rVV10": -0.15, "optB88-vdW": -0.36, "RPBE": 1.34}, {"member": "CH3CH(CH2)CH3*, 3 in the cell, or 1.8 a nm² (CH3CH(CH2)CH3 is isobutyl, C4H9)", "note": "The reactants are still whole on both sides of this saddle, so it only changes how they're bound. ", "rev-vdW-DF2": -0.21, "r²SCAN+rVV10": 0.06, "optB88-vdW": -0.61, "RPBE": 1.64}, {"member": "(EtCp)*, 4 in the cell, or 2.4 a nm² (EtCp is ethylcyclopentadienyl, C7H9)", "note": "The saddle's mode hardly changes the reacting Ni–C distance, so it's mainly another motion, such as a turn, a slide or an approach to the slab. Its own record lists doubts. ", "rev-vdW-DF2": 1.46, "r²SCAN+rVV10": 1.68, "optB88-vdW": 1.23, "RPBE": 4.63}, {"member": "C2H5*, 8 in the cell, or 4.9 a nm²", "note": "On the lowest proposed path DFT couldn't converge this step's saddle, so the barrier is only an estimate, which may be too high or too low.", "rev-vdW-DF2": 0.92, "r²SCAN+rVV10": 0.97, "optB88-vdW": 0.65, "RPBE": 3.35}, {"member": "CH3*, 12 in the cell, or 7.3 a nm²", "note": "Its own record lists doubts.", "r²SCAN+rVV10": 1.82, "optB88-vdW": 1.65, "RPBE": 4.13}, {"member": "H*, 18 in the cell, or 11.0 a nm²", "note": "Its own record lists doubts.", "rev-vdW-DF2": -0.28, "r²SCAN+rVV10": -0.02, "optB88-vdW": -0.46, "RPBE": 1.6}, {"member": "Al*, 20 in the cell, or 12.2 a nm²", "note": "The reactants are still whole on both sides of this saddle, so it only changes how they're bound.", "rev-vdW-DF2": -0.76, "r²SCAN+rVV10": -0.69, "optB88-vdW": -0.86, "RPBE": 0.89}]}]}